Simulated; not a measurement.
{"material": "amorphous Al₂SiO₅", "defect": "Hf in place of Al", "method": "These results are calculated by density functional theory, in the hybrid HSE06 unless a key names another functional. The film is modelled by 6 periodic cells, with no surface, which were chosen from 8 for a low energy, a wide gap and few dangling bonds. First the learned potential PET-MAD-S 1.6 quenched them from the melt at about 70 K/ps, with springs to keep hot anions from pairing. r²SCAN then aged each by keeping whichever of over 100 local disturbances lowered it, and r²SCAN+rVV10 relaxed it to zero stress. Plain r²SCAN then relaxed its atoms once more. Each site is a random Al atom of a cell. The film only relaxes about the defect, and isn't melted or annealed with it, so an impurity that was there during growth may be bonded otherwise. Our plane-wave PAW DFT code relaxed each charge at fixed volume and spin, first in r²SCAN (500 eV) from distorted starts and from the neighbouring charges' structures, and then in HSE06 (450 eV) from the best of those, at the k-point (¼, ¼, ¼), with Γ too for the band edges. Spin–orbit coupling and zero-point motion are left out. Charged cells have Kumagai and Oba's correction, and vertical levels that of Gake et al., both in our own code, with the film's dielectric constants from perturbation theory in r²SCAN, at Γ in one to three of its cells.", "known_error": "In our tests, mostly on vacancies, H and main-group guests in oxides and nitrides, a site's thermodynamic level in HSE06 moved by 0.05 eV in VASP at the same structures (root mean square), by 0.2 in a cell four times as large, and by 0.2 with 60% more starts, which moved a mean of six sites by 0.1. Most hardly moved, and a few by 1 eV or more. Those starts moved HSE06's vertical levels by 0.4 eV, and formation energies in both HSE06 and r²SCAN by 0.2, apart from two sites in Si₃N₄. Where we compared them, HSE06's gaps of such cells lay from about 1.5 eV under measured ones (SiO₂ and AlN) to about 1 over (Nb₂O₅), so whether a level near an edge is in a real film's gap isn't settled.", "check_against_measurements": "In HSE06, eleven vertical levels in amorphous oxides were 0.9 eV from measured absorption, photoemission and detrapping energies (root mean square), which misses our bar of 0.6, though an absorption also has the attraction that these leave out. The error in a change was 1.2 eV, against 2.1 for predicting none. HSE06's thermodynamic levels in two silicate glasses failed against redox potentials in melts: under 80% of pairs were in order, and changes were worse than predicting none. A melt compensates each charge and these cells don't, and the errors follow the defect's charge, by about 1 eV for each unit.", "warnings": ["Some of these results are doubtful; see the notes after them."], "definitions": "A level is the Fermi level at which two relaxed charges are equal in energy, whatever barrier lies between them. A vertical level keeps the atoms of its first charge, and has no attraction between electron and hole. Each method's edges are its own highest filled and lowest empty levels of the same cell with nothing added. They can be tail states, and they and the film's own traps can lie on the miscoordinated atoms that a fast quench leaves. U is the level at which a charge gains an electron less that at which it loses one. It is given only at sites where every carrier is on or beside the defect, and the spin on the Hf changes in both steps with no bond between anions made or broken, so its mean needn't be the difference of the mean levels. A carrier counts as spread if under about half of it lies in a sphere of 15 atoms' volume. So small a cell can't hold a shallow, hydrogen-like state. A state with no unpaired electron is spin-restricted. Each method has its own state of each charge, which is the lowest that it found, except that one with a spread carrier has to be 0.7 eV lower to count, and one with a carrier trapped elsewhere 0.5 eV. Charges that weren't tried can be lower, as the film itself can trap further carriers. A bond is any contact within 0.45 Å of the covalent radii's sum that no third atom bridges at over 80°. Formation energies have the Fermi level at the method's own valence edge, and exchange atoms with hcp Hf and fcc Al. They leave out what the glass itself gained, where undoing the defect shows a gain. If the Hf held all the change, its formal valence would be the charge plus 3. An atom's spin or share is that in its Voronoi cell.", "charges_tried": ["+1", "0", "−1"], "site": "6 of 6", "place_angstrom": [8.89, 1.44, 1.36], "bonds_of_the_Al_that_was_there_in_r2scan": "O at 1.66, O at 1.79, O at 1.85, O at 1.86 Å", "the_host_cells_atoms_by_number_of_bonds_in_r2scan": {"Al": {"4": 16, "5": 12}, "O": {"2": 30, "3": 40}, "Si": {"4": 14}}, "structure_before_relaxing_made_from_the_r2scan_host": {"lattice_angstrom": [[10.756, -0.027, -0.294], [-0.025, 11.6, -0.233], [-0.302, -0.238, 11.063]], "positions_angstrom": {"Al1": [3.7, 5.44, 9.63], "Al2": [6.23, 11.25, 5.33], "Al3": [1.6, 9.46, 2.93], "Al4": [10.2, 5.68, 7.86], "Al5": [1.47, 8.46, 7.43], "Al6": [0.37, 2.88, 9.09], "Al7": [8.28, 5.24, 5.98], "Al8": [6.31, 8.05, 1.37], "Al9": [2.16, 4.86, 0.36], "Al10": [10.16, 1.67, 4.22], "Al11": [3.55, 9.55, 9.63], "Al12": [0.6, 6.33, 2.18], "Al13": [4.52, 2.44, 5.74], "Al14": [3.62, 1.54, 2.77], "Al15": [4.08, 5.71, 5.46], "Al16": [8.96, 6.62, -0.29], "Al17": [0.92, 7.25, 9.82], "Al18": [1.61, 6.89, 4.69], "Al19": [6.4, 11.24, 2.11], "Al20": [2.3, 0.08, 4.79], "Al21": [10.54, 3.34, 0.12], "Al22": [7.59, 9.15, 4.2], "Al23": [10.59, 11.25, 8.12], "Al24": [3.98, 10.25, 1.8], "Al25": [8.38, 6.52, 2.61], "Al26": [1.57, 1.5, 6.78], "Al27": [7.94, 3.71, 8.82], "O28": [10.15, 5.16, 5.93], "O29": [2.06, 5.95, 10.19], "O30": [6.15, 1.55, 5.4], "O31": [7.86, 4.78, 10.47], "O32": [4.34, 1.95, 10.14], "O33": [0.55, 1.34, 8.21], "O34": [8.7, 1.38, 5.02], "O35": [0.85, 1.13, 5.23], "O36": [7.33, 5.46, 1.78], "O37": [0.73, 4.38, 8.18], "O38": [0.91, 10.24, 4.43], "O39": [10.05, 0.82, 2.66], "O40": [5.68, 9.67, 1.6], "O41": [4.01, 2.84, 1.74], "O42": [4.5, 1.97, 7.45], "O43": [2.85, 10.75, 3.15], "O44": [10.93, 9.98, 6.81], "O45": [7.53, 3.79, 5.47], "O46": [6.48, 8.93, 5.52], "O47": [2.91, 9.05, 6.61], "O48": [7.57, 0.45, 1.4], "O49": [0.72, 5.58, 3.87], "O50": [8.55, 4.98, 7.77], "O51": [9.98, 6.33, 9.64], "O52": [4.97, 8.73, 10.13], "O53": [4.62, 10.82, 5.7], "O54": [7.49, 8.03, 2.77], "O55": [8.89, 5.62, 3.96], "O56": [4.78, 0.3, 2.25], "O57": [3.07, 10.34, 0.15], "O58": [0.81, 10.67, 1.45], "O59": [1.17, 3.09, 10.63], "O60": [0.91, 8.56, 0.13], "O61": [3.37, 6.75, 4.04], "O62": [2.13, 3.08, 6.52], "O63": [3.39, 4.72, 8.12], "O64": [10.51, 1.47, 0.44], "O65": [7.72, 6.84, 6.01], "O66": [2.46, 0.01, 6.62], "O67": [9.64, 6.78, 1.37], "O68": [3.65, 4.31, 11.01], "O69": [7.4, 7.72, -0.21], "O70": [4.5, 4.09, 5.25], "O71": [9.25, 9.3, 4.67], "O72": [5.19, 6.23, 9.57], "O73": [7.98, 2.1, 7.43], "O74": [9.51, 3.05, 9.51], "O75": [3.52, 1.48, 4.55], "O76": [1.89, 1.41, 2.39], "O77": [8.84, 3.21, 1.08], "O78": [2.42, 6.11, 1.73], "O79": [3.88, 10.71, 8.41], "O80": [5.09, 6.79, 6.32], "O81": [6.61, 7.99, 8.13], "O82": [2.16, 8.56, 9.12], "O83": [0.73, 8.02, 5.75], "O84": [0.52, 7.11, 8.06], "O85": [2.28, 5.75, 6.07], "O86": [10.27, 3.33, 3.86], "O87": [9.01, 0.02, 8.82], "O88": [6.41, 0.77, 9.01], "O89": [6.9, 10.75, 3.74], "O90": [5.02, 6.96, 1.79], "O91": [0.49, 4.81, 1.18], "O92": [7.39, 11.21, 6.59], "O93": [6.25, 3.36, 8.94], "O94": [0.96, 7.85, 3.17], "O95": [6.31, 3.35, 0.64], "O96": [0.62, 10.74, 9.84], "O97": [3.12, 8.65, 2.15], "Si98": [3.58, 10.49, 6.85], "Si99": [-0.05, 9.46, 5.51], "Si100": [6.43, 7.64, 6.51], "Si101": [3.56, 7.09, 2.4], "Si102": [1.43, 10.06, -0.04], "Si103": [7.59, 4.28, 0.76], "Si104": [5.33, 2.02, 8.82], "Si105": [2.13, 4.52, 7.2], "Si106": [0.58, 0.71, 1.92], "Si107": [10.25, 4.82, 4.34], "Si108": [7.6, 2.24, 5.79], "Si109": [7.7, 0.53, 8.07], "Si110": [5.96, 7.61, 9.55], "Si111": [4.73, 3.16, 0.37], "Hf112": [8.89, 1.44, 1.36]}}, "gap_in_hse06_ev": 5.57, "gap_in_r2scan_ev": 4.43, "levels": [{"charges": "+1/0", "above_valence_edge_in_hse06_ev": 3.92, "below_conduction_edge_in_hse06_ev": 1.65, "above_valence_edge_in_r2scan_ev": 3.05}, {"charges": "0/−1", "above_valence_edge_in_hse06_ev": 5.36, "below_conduction_edge_in_hse06_ev": 0.21, "above_valence_edge_in_r2scan_ev": 4.51}], "vertical_levels": [{"from_charge": "+1", "to_charge": "0", "above_valence_edge_in_hse06_ev": 5.14, "below_conduction_edge_in_hse06_ev": 0.42}, {"from_charge": "0", "to_charge": "+1", "above_valence_edge_in_hse06_ev": 2.68, "below_conduction_edge_in_hse06_ev": 2.89}, {"from_charge": "−1", "to_charge": "0", "above_valence_edge_in_hse06_ev": 3.39, "below_conduction_edge_in_hse06_ev": 2.18}], "u_by_charge_in_hse06_ev": {"0": 1.44}, "states_in_hse06": [{"charge": "+1", "unpaired_electrons": 0, "lowest_of_the_charges_tried_at_fermi_levels": "below 3.92 eV", "formation_energy_in_r2scan_ev": -2.61, "correction_included_in_hse06_ev": 0.55, "bonds_of_the_added_Hf": "O at 1.86, O at 2.10, O at 2.11, O at 2.23, O at 2.33, O at 2.71 Å", "unpaired_electrons_tried_in_either_method": [0], "starts": {"HSE06": 1, "r²SCAN": 7}, "largest_force_ev_per_angstrom": 0.028, "relaxed_positions_of_atoms_that_moved_over_0.15_angstrom": {"Al27": [7.94, 3.91, 8.85], "O39": [10.13, 0.63, 2.71], "O42": [4.71, 1.9, 7.43], "O48": [7.58, 0.24, 1.14], "O62": [2.2, 3.02, 6.64], "O76": [1.86, 1.43, 2.18], "O77": [8.81, 3.16, 0.87], "O87": [8.94, 0.13, 9.01], "O88": [6.65, 1.01, 9.3], "O92": [7.27, 11.17, 6.75], "Hf112": [8.43, 1.32, -0.1]}}, {"charge": "0", "unpaired_electrons": 1, "carriers": "on or beside the defect", "lowest_of_the_charges_tried_at_fermi_levels": "above 3.92 eV and below 5.36 eV", "formation_energy_in_r2scan_ev": 0.44, "bonds_of_the_added_Hf": "O at 1.89, O at 2.20, O at 2.25, O at 2.32, O at 2.37, O at 2.73 Å", "atoms_with_most_spin": [{"atom": "Hf112", "spin": 0.68}], "unpaired_electrons_tried_in_either_method": [1], "starts": {"HSE06": 1, "r²SCAN": 14}, "largest_force_ev_per_angstrom": 0.033, "relaxed_positions_of_atoms_that_moved_over_0.15_angstrom": {"Al10": [10.09, 1.64, 4.08], "O39": [10.06, 0.62, 2.7], "O42": [4.67, 1.91, 7.46], "O48": [7.47, 0.3, 1.13], "O62": [2.23, 3.02, 6.62], "O64": [10.64, 1.47, 0.37], "O77": [8.86, 3.15, 0.93], "O88": [6.61, 0.88, 9.18], "Hf112": [8.52, 1.2, -0.15]}}, {"charge": "−1", "unpaired_electrons": 0, "carriers": "on or beside the defect", "lowest_of_the_charges_tried_at_fermi_levels": "above 5.36 eV", "formation_energy_in_r2scan_ev": 4.95, "correction_included_in_hse06_ev": -0.06, "bonds_of_the_added_Hf": "O at 1.93, O at 2.19, O at 2.28, O at 2.38, O at 2.41, O at 2.52 Å", "other_minima": [{"uncorrected_energy_over_this_in_hse06_ev": 0.13, "unpaired_electrons": 0}, {"uncorrected_energy_over_this_in_hse06_ev": 0.39, "unpaired_electrons": 2}], "unpaired_electrons_tried_in_either_method": [0, 2], "starts": {"HSE06": 3, "r²SCAN": 19}, "largest_force_ev_per_angstrom": 0.029, "relaxed_positions_of_atoms_that_moved_over_0.15_angstrom": {"Al7": [8.28, 5.16, 6.11], "Al10": [10.04, 1.65, 4.09], "Al20": [2.13, 0.21, 4.61], "Al21": [10.66, 3.3, 0.27], "Al27": [7.9, 3.67, 9.03], "O35": [0.71, 1.19, 5.26], "O36": [7.48, 5.36, 1.63], "O39": [10.01, 0.58, 2.74], "O41": [3.74, 2.77, 1.62], "O46": [6.55, 8.83, 5.43], "O48": [7.46, 0.44, 1.08], "O50": [8.64, 4.78, 7.84], "O52": [4.98, 8.89, 10.05], "O64": [10.69, 1.43, 0.4], "O65": [7.78, 6.77, 6.23], "O66": [2.45, 0.03, 6.46], "O72": [5.13, 6.37, 9.57], "O74": [9.58, 2.89, 9.61], "O76": [1.78, 1.2, 2.66], "O77": [9.01, 3.17, 1.07], "O79": [3.73, 10.79, 8.36], "O88": [6.56, 0.9, 9.12], "O93": [6.17, 3.51, 8.71], "O95": [6.19, 3.4, 0.98], "O96": [0.5, 10.64, 9.86], "Si103": [7.65, 4.07, 0.62], "Si106": [0.44, 0.62, 2.0], "Hf112": [8.5, 1.46, -0.19]}}], "notes_on_the_results": {"warnings": ["HSE06 often shares a hole between two O in silica, as at five of our six sites of Al there, where spin resonance finds it on one."]}}